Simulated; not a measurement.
{"formula": "BaGa2H2", "space_group": "P-3m1", "property": "electric field gradients and quadrupole couplings", "method": {"name": "r²SCAN", "program": "dft", "known_error": "In our tests on 74 crystals, 83 quadrupole couplings of various elements lay typically 10% from the measured ones, and within 25% four times in five, though small ones can be far off."}, "notes": ["The gradients are for atoms at rest. Vzz is the tensor's principal value of largest size. A coupling is the size of eQVzz/h, for the isotope's tabulated quadrupole moment Q (Stone, IAEA, INDC(NDS)-0833, 2021).", "Our tests had no ²H."], "caution": "Some of these results are doubtful; see the notes after them.", "structure": {"cell": {"a": 4.513, "c": 4.96}, "sites": [["Ba", "1a", 0, 0, 0], ["Ga", "2d", "1/3", "2/3", 0.468], ["H", "2d", "1/3", "2/3", 0.131]], "relaxed_in": "r²SCAN", "starting_structure": "a measured one, of the deuterated compound, from the Crystallography Open Database"}, "values": {"sites": {"Ba": {"Vzz_1e21_V_per_m2": 4.74, "asymmetry": 0.0, "isotope": "137Ba", "quadrupole_coupling_size_MHz": 27.1, "highest_NQR_line_MHz": 13.5}, "Ga": {"Vzz_1e21_V_per_m2": 2.69, "asymmetry": 0.0, "Vzz_axis": "along c (towards a neighbouring H)", "isotope": "69Ga", "quadrupole_coupling_size_MHz": 11.1, "highest_NQR_line_MHz": 5.55}, "H": {"Vzz_1e21_V_per_m2": 0.62, "asymmetry": 0.0, "isotope": "2H", "quadrupole_coupling_size_MHz": 0.043, "highest_NQR_line_MHz": 0.032}}}, "ground_state": {"method": "r²SCAN", "program": "dft", "energy_above_hull_meV_per_atom": 0, "magnetic_order": "none"}, "notes_on_the_results": {"notes": ["By Löwdin's projections, Ga's p orbital along the axis of Vzz holds 0.62 electrons, and the two across it 0.77 each on average. These counts move charge from anions to cations, so they compare only between sites with like neighbours, and to about 0.03 electron. In our tests an imbalance of under 0.2 electron followed the gradient poorly.", "At Ba and H, a coarser mesh of k-points may change the gradient by up to a quarter, or by 0.04 × 10²¹ V/m² where it is small."]}, "run_times": {"this_property": ["r²SCAN single point with electric field gradients (5 atoms, 4,860 k-points): 5 s on 16 vCPUs (AMD EPYC).", "r²SCAN single point with electric field gradients (5 atoms, 2,250 k-points): 12 s on 4 vCPUs (AMD EPYC).", "r²SCAN single point (5 atoms, 1,152 k-points): 7 s on 4 vCPUs (AMD EPYC).", "Together these used 2.6 vCPU-minutes."]}}